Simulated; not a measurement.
{"material": "amorphous Co₆₂P₂₄Si₁₄", "nominal_atomic_percent": {"Co": 62.0, "P": 24.0, "Si": 14.0}, "how_its_cells_were_made": "The learned potential PET-OMat-S 1.0 cooled 4 melts of about 100 atoms (starting temperature 1500 to 1800 K) at 17 to 19 K/ps, with its pressure corrected to DFT's, to 45% of their starting temperature, and then to 300 K in a few ps. VASP, in r²SCAN at one k-point, with collinear spin from a ferromagnetic start, then relaxed each glass's atoms and volume at 0 K. So fast a quench leaves more disorder than a real glass has, and the composition may really crystallise or unmix.", "cell": "Number 1 of 4. One cell's values scatter about the glass's.", "atoms_in_the_cell": {"Co": 62, "P": 24, "Si": 14}, "structure": {"method": "A learned potential's quench, relaxed in r²SCAN by VASP.", "cubic_cell_side_angstrom": 10.326, "positions_angstrom": {"Co": [[6.72, 5.15, 4.23], [9.13, 1.05, 4.45], [9.57, 2.36, 7.65], [5.11, 9.45, 8.4], [4.7, 1.73, 7.35], [5.19, 4.95, 8.39], [0.56, 9.49, 4.17], [7.22, 5.65, 1.58], [0.21, 8.86, 9.66], [0.54, 0.67, 0.71], [8.11, 0.39, 7.07], [1.52, 3.65, 8.56], [0.22, 7.47, 5.94], [3.59, 3.09, 1.07], [6.7, 9.27, 4.55], [5.19, 6.83, 2.7], [8.83, 5.58, 9.93], [2.68, 8.67, 8.79], [0.58, 8.57, 1.74], [9.09, 1.72, 2.04], [9.13, 8.56, 7.57], [5.16, 2.89, 3.71], [0.33, 4.38, 6.46], [6.43, 1.24, 5.38], [2.57, 1.84, 3.69], [1.02, 5.72, 1.98], [0.25, 0.25, 6.54], [1.4, 0.75, 8.74], [0.99, 2.93, 1.81], [7.87, 7.25, 5.39], [5.96, 3.69, 0.23], [6.25, 7.6, 0.05], [4.47, 9.65, 5.82], [5.78, 1.5, 1.47], [2.15, 7.03, 0.13], [2.87, 5.84, 8.38], [8.65, 6.08, 7.4], [6.29, 1.46, 9.27], [2.23, 1.97, 6.45], [7.66, 3.71, 8.74], [8.04, 3.97, 6.21], [6.26, 9.11, 2.1], [7.71, 9.55, 9.5], [2.58, 7.91, 4.86], [8.71, 8.96, 3.13], [3.27, 5.05, 2.84], [9.87, 2.88, 10.12], [4.09, 8.5, 0.76], [0.54, 6.44, 8.45], [2.95, 4.17, 5.3], [4.33, 5.76, 0.55], [5.45, 3.71, 6.04], [6.28, 7.32, 7.7], [9.11, 6.1, 3.17], [3.77, 0.72, 10.12], [5.32, 7.23, 5.26], [7.29, 3.33, 2.44], [1.02, 5.66, 4.44], [4.88, 0.43, 3.6], [8.5, 7.74, 0.98], [9.58, 3.63, 4.03], [2.69, 9.6, 2.73]], "P": [[4.48, 8.66, 3.71], [2.15, 9.53, 0.46], [4.17, 1.76, 5.27], [6.53, 5.55, 6.56], [0.16, 2.3, 5.71], [0.94, 8.75, 7.58], [7.51, 2.84, 4.47], [9.27, 5.56, 5.25], [8.08, 7.47, 9.07], [7.27, 7.31, 3.11], [1.64, 3.84, 3.56], [0.05, 6.79, 0.39], [9.78, 4.36, 8.46], [0.61, 0.93, 2.93], [6.55, 9.25, 6.72], [0.44, 7.49, 3.58], [2.0, 6.04, 6.34], [6.99, 2.21, 7.31], [6.67, 5.51, 9.81], [3.5, 3.75, 7.4], [5.8, 9.99, 0.16], [1.85, 2.33, 10.2], [3.69, 1.12, 1.98], [4.56, 5.34, 4.54]], "Si": [[7.22, 0.73, 3.08], [3.79, 7.68, 6.91], [7.77, 2.35, 0.35], [9.43, 0.54, 8.97], [4.47, 2.8, 9.32], [8.96, 9.31, 5.41], [3.22, 0.15, 7.58], [9.3, 4.25, 1.65], [5.34, 4.49, 2.19], [2.3, 10.32, 5.2], [4.43, 7.23, 9.14], [2.21, 4.74, 0.22], [2.87, 7.22, 2.33], [8.89, 9.98, 1.08]]}}, "density": {"method": "The volume that VASP's r²SCAN gave after the learned potential's quench.", "known_error": "Against 31 measured amorphous metals it was 3% high on average, and its root-mean-square error in a change was 9%.", "g_per_cm3": 7.23}}